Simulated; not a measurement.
{"formula": "C9H8N2", "space_group": "Pc", "property": "orbital make-up of the electronic states", "method": {"name": "r²SCAN+rVV10, with Löwdin's projections of the states", "program": "our DFT code", "known_error": "In our tests on 61 crystals, our DFT code and VASP agreed within 0.05 eV on a centre and 1 point on a share nine times in ten, but another choice of orbitals often changes a share by 10 to 60% of itself, and typically moves a centre by 0.1 eV, or by 0.3 for an early metal's d and 0.7 for a metal's p."}, "notes": ["Our DFT code projects the states on free atoms' orbitals, made orthogonal by Löwdin's method, and our own script averages over energy, so counts and shares are approximate.", "A shell's centre is the mean energy of the middle 80% of its filled states, over all its element's atoms, and its marks are the means around their 10% and 90% points. Its count includes its share of the bonds, so a formally empty shell has one too.", "Energies are from the valence-band top, and states are counted down to −12 eV. A shell may have gaps between its marks, so its centre is a mean and needn't be a level. Weight in a distant band can pull a mark far out, and the centre too.", "The shares of the highest filled and the lowest empty state are means over any states that are degenerate with them. Those within 0.3 eV can differ, since a flatter band nearby can outweigh that state.", "The rest of the states lies in shells that aren't named, such as most elements' outer s, or in no orbital, as between the atoms.", "The remaining notes are on the crystal's structure and ground state.", "In a crystal of molecules, the gap in r²SCAN+rVV10 was typically 35 to 45% narrower than by G₀W₀ in our tests."], "caution": "Some of these results are doubtful; see the notes after them.", "structure": {"cell": {"a": 9.399, "b": 12.28, "c": 6.699, "beta": 101.08}, "sites": [["C", "2a", 0, 0.0163, 0], ["C", "2a", 0.0543, 0.1761, 0.9044], ["C", "2a", 0.0958, 0.3469, 0.7247], ["C", "2a", 0.1466, 0.2666, 0.8695], ["C", "2a", 0.1861, 0.4304, 0.6858], ["C", "2a", 0.2897, 0.2736, 0.9768], ["C", "2a", 0.3293, 0.4351, 0.7899], ["C", "2a", 0.3804, 0.3565, 0.9357], ["C", "2a", 0.408, 0.1169, 0.4661], ["C", "2a", 0.5017, 0.0446, 0.9464], ["C", "2a", 0.5473, 0.1267, 0.4301], ["C", "2a", 0.5898, 0.3263, 0.4664], ["C", "2a", 0.628, 0.2244, 0.3989], ["C", "2a", 0.6679, 0.4188, 0.4358], ["C", "2a", 0.7461, 0.2183, 0.2992], ["C", "2a", 0.7858, 0.4118, 0.3384], ["C", "2a", 0.8241, 0.3111, 0.2693], ["C", "2a", 0.9055, 0.1654, 0.8521], ["H", "2a", 0.0059, 0.0653, 0.5612], ["H", "2a", -0.0143, 0.3422, 0.6391], ["H", "2a", 0.1458, 0.4916, 0.5721], ["H", "2a", 0.2839, 0.0278, 0.9953], ["H", "2a", 0.3287, 0.2138, 0.0937], ["H", "2a", 0.3273, 0.1769, 0.4825], ["H", "2a", 0.3994, 0.5001, 0.7579], ["H", "2a", 0.4912, 0.3596, 0.02], ["H", "2a", 0.5108, 0.1322, 0.9472], ["H", "2a", 0.4994, 0.333, 0.5449], ["H", "2a", 0.6379, 0.4968, 0.4907], ["H", "2a", 0.7756, 0.1402, 0.2436], ["H", "2a", 0.7701, 0.0288, 0.905], ["H", "2a", 0.8221, 0.2205, 0.7796], ["H", "2a", 0.8474, 0.4841, 0.3171], ["H", "2a", 0.9155, 0.3043, 0.1929], ["N", "2a", 0.1116, 0.0814, 0.9979], ["N", "2a", 0.3815, 0.0079, 0.4752], ["N", "2a", 0.604, 0.0238, 0.418], ["N", "2a", 0.8737, 0.0638, 0.914]], "relaxed_in": "r²SCAN+rVV10", "starting_structure": "a measured one from the Crystallography Open Database"}, "values": {"filled_shells": {"C 2p": {"electrons_per_atom": 2.8, "centre_eV": -5.06, "lower_mark_eV": -9.9, "upper_mark_eV": -1.1}, "H 1s": {"electrons_per_atom": 0.7, "centre_eV": -6.57, "lower_mark_eV": -10.4, "upper_mark_eV": -3.4}, "N 2p": {"electrons_per_atom": 3.6, "centre_eV": -5.03, "lower_mark_eV": -10.3, "upper_mark_eV": -1.7}}, "shares_within_0.3_eV_of_the_valence_band_top_percent": {"C 2p": 94, "N 2p": 5, "the rest": 1}, "shares_within_0.3_eV_of_the_conduction_band_bottom_percent": {"C 2p": 86, "N 2p": 6, "H 1s": 1, "the rest": 7}, "shares_of_the_highest_filled_state_percent": {"C 2p": 94, "N 2p": 5, "the rest": 1}, "shares_of_the_lowest_empty_state_percent": {"C 2p": 87, "N 2p": 6, "H 1s": 1, "the rest": 7}}, "ground_state": {"method": "r²SCAN+rVV10", "program": "our DFT code", "energy_above_hull_meV_per_atom": 171, "magnetic_order": "none"}, "notes_on_the_results": {"notes": ["What a shell has below the lowest energy that is counted, as in the 2s bands of N, O and F, is left out, so its count can be short. That limit may run through a band here, so the marks and centres of H 1s and N 2p may depend on it.", "The remaining notes are on the crystal's structure and ground state.", "Its volume ends 6% smaller than in the measured structure from which it began. The calculation leaves out thermal and zero-point expansion."]}, "run_times": {"this_property": ["Our DFT code, r²SCAN+rVV10 single point with density of states (76 atoms, 36 k-points, 270-point k-mesh for the density of states): 2.6 min on 16 vCPUs (AMD EPYC)."]}}